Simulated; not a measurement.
{"material": "amorphous Ge₆₂Nb₂₆Hf₁₂ oxide", "family": "optical oxide films and glasses", "design": {"base": "Ge", "second": "Nb", "second_percent": 26, "third": "Hf", "third_percent": 12, "fourth": null, "fourth_percent": 0}, "nominal_atomic_percent": {"Ge": 19.81, "Hf": 3.83, "Nb": 8.31, "O": 68.05}, "method": "One cell of this glass, which learned potentials quenched from the melt and DFT then relaxed. One cell's values scatter about the glass's. Springs kept the hot anions from pairing. So fast a quench leaves more disorder than a real glass has, and the composition may really crystallise or unmix. VASP then calculated the cells in r²SCAN+rVV10 at one k-point, without spin. A cell counts as relaxed if no force is over 0.15 eV/Å. A learned potential proposes how the ions follow a strain or a field, and directions in which it slides are pinned. That can leave one cell's modulus a fifth too high. The moduli are Voigt's averages, an upper bound. Neighbours are counted within 1.32 times the cation's usual distance to its three nearest anions, and their means are over the cations. The mean bond length averages each kind of bond's median. The formation energy is from the elements' crystals and molecules, whose runs had their own cutoff and k-meshes, with no correction. The electrons' responses are plain r²SCAN's. The spectrum is of independent electrons on a finer mesh, with the empty bands raised by HSE06's shift. Tauc's line is fitted where α is 30,000 to 200,000 per cm, and no gap is given where it ends well below the cells' lowest transitions. The index is at 633 nm, from ε∞ in a finite field, with that spectrum's dispersion.", "check_against_measurements": {"summary": "Against measurements on dense films and bulk glasses of oxides and oxynitrides, this method's mean error, and its root-mean-square error in a change, were: density 1% low and 5% (45 cases); Young's modulus 18% low and 21% (29 cases); index 1% high and 3% (34 cases); dielectric constant κ 3% low and 37% (76 cases); Tauc gap 13% low and 23% (31 cases, and 1 with no value). Over amorphous materials of all sorts, they were 1% high and 2% for 50 bond lengths, and 1% high and 13% for 53 coordination numbers. No formation energy or thermal conductivity was compared.", "properties": {"density": {"bar": "met", "least_change_taken_as_resolved": "12%"}, "Young's modulus": {"bar": "missed, with an error in a change of 21% (23% among films), against a bar of 11% and 64% for predicting no change", "least_change_taken_as_resolved": "26%"}, "refractive index": {"bar": "missed, with an error in a change of 4.1% among films, against a bar of 3.5% and 19% for predicting no change", "least_change_taken_as_resolved": "7%"}, "dielectric constant κ": {"bar": "missed, with an error in a change of 37% (45% among films), against a bar of 15% and 90% for predicting no change", "least_change_taken_as_resolved": "57%"}, "Tauc gap": {"bar": "missed, with an error in a change of 23%, against a bar of 9% and 39% for predicting no change", "least_change_taken_as_resolved": "26%"}, "mean bond length": {"bar": "missed, with an error in a change of 2.7% among films, against a bar of 2% and 22% for predicting no change", "least_change_taken_as_resolved": "4%"}, "mean coordination number": {"bar": "missed, with an error in a change of 13% (15% among films), against a bar of 10% and 69% for predicting no change", "least_change_taken_as_resolved": "17%"}}}, "atoms_in_the_cell": {"Ge": 20, "Hf": 4, "Nb": 8, "O": 68}, "density_g_per_cm3": 4.278, "youngs_modulus_gpa": 58.802, "mean_coordination": 4.5, "mean_bond_length_angstrom": 1.848, "formation_energy_ev_per_atom": -2.248, "static_dielectric_constant": 8.682, "refractive_index": 1.793, "tauc_gap_ev": 4.506, "bulk_modulus_gpa": 41.27, "shear_modulus_gpa": 23.288, "electronic_dielectric_constant": 3.119, "hse06_gap_between_levels_at_gamma_ev": 4.535, "failures": [], "structure_from_the_learned_potential": {"cubic_cell_side_angstrom": 11.59, "positions_angstrom": {"Ge": [[7.486, 1.142, 6.498], [8.282, 0.777, 9.816], [10.226, 4.863, 11.446], [6.466, 10.397, 10.914], [8.268, 5.461, 9.321], [9.089, 11.419, 4.005], [11.53, 4.381, 2.402], [10.682, 9.49, 7.81], [5.428, 4.484, 9.262], [1.955, 6.596, 2.979], [5.642, 11.566, 4.555], [9.741, 4.448, 5.051], [7.939, 5.036, 1.986], [2.264, 2.677, 4.07], [6.444, 4.041, 5.367], [4.531, 2.671, 11.492], [0.251, 3.344, 7.131], [3.503, 10.759, 6.445], [5.731, 9.721, 2.058], [8.325, 7.721, 7.312]], "Hf": [[0.476, 0.114, 5.573], [7.859, 8.0, 3.76], [5.167, 7.522, 6.306], [7.405, 1.502, 1.695]], "Nb": [[4.544, 4.184, 2.325], [6.038, 6.916, 11.538], [10.963, 7.537, 4.968], [2.957, 8.525, 0.55], [11.517, 1.084, 8.857], [3.277, 4.806, 6.671], [0.579, 7.704, 10.519], [3.331, 11.52, 9.922]], "O": [[9.174, 6.416, 8.174], [8.825, 7.74, 5.645], [3.486, 2.713, 2.848], [6.972, 4.645, 8.463], [5.526, 2.975, 10.096], [5.144, 5.936, 10.178], [10.708, 10.891, 4.449], [10.553, 3.196, 5.979], [11.329, 8.713, 6.406], [11.07, 11.196, 7.546], [3.98, 4.258, 8.304], [2.456, 8.127, 2.338], [5.22, 10.111, 3.657], [2.764, 9.968, 10.643], [7.894, 10.654, 9.982], [6.437, 1.026, 3.459], [3.385, 11.529, 8.045], [4.227, 7.186, 0.629], [10.048, 4.293, 3.341], [0.818, 8.647, 0.438], [4.219, 9.811, 1.142], [11.172, 3.71, 0.81], [11.215, 6.089, 10.668], [11.355, 3.003, 8.792], [10.049, 0.764, 9.925], [3.12, 3.379, 5.434], [8.043, 3.335, 1.936], [8.058, 10.022, 3.854], [10.634, 5.818, 5.631], [4.386, 9.293, 6.586], [0.69, 5.917, 1.954], [8.982, 9.23, 7.958], [1.161, 7.051, 4.457], [5.199, 11.296, 10.139], [8.114, 4.488, 5.611], [3.809, 4.165, 0.524], [3.291, 6.608, 6.463], [1.391, 1.233, 4.252], [1.864, 10.438, 5.961], [9.256, 5.72, 1.021], [6.649, 8.225, 1.92], [5.311, 5.176, 6.108], [3.404, 5.548, 3.032], [1.337, 0.575, 9.794], [6.622, 10.93, 1.042], [0.819, 1.64, 6.997], [7.66, 6.504, 10.594], [4.075, 0.36, 5.277], [11.539, 8.902, 9.192], [2.35, 7.374, 10.45], [9.049, 0.724, 2.528], [6.071, 8.708, 10.874], [6.289, 5.428, 1.277], [8.864, 0.966, 5.421], [5.533, 2.504, 1.32], [1.387, 4.634, 7.094], [5.867, 4.044, 3.702], [6.637, 7.573, 7.627], [3.378, 1.442, 11.116], [6.158, 7.72, 4.721], [9.241, 4.242, 10.137], [7.969, 6.039, 3.366], [7.977, 1.343, 8.175], [1.084, 3.889, 3.618], [6.36, 2.476, 6.15], [10.056, 7.947, 3.481], [6.529, 11.316, 6.089], [7.679, 1.491, 11.25]]}}, "structure_relaxed_by_dft": {"cubic_cell_side_angstrom": 11.577, "positions_angstrom": {"Ge": [[7.513, 1.149, 6.465], [8.271, 0.793, 9.792], [10.228, 4.839, 11.435], [6.463, 10.388, 10.908], [8.264, 5.423, 9.299], [9.087, 11.381, 3.97], [11.514, 4.359, 2.426], [10.662, 9.488, 7.819], [5.411, 4.471, 9.235], [1.958, 6.598, 2.99], [5.644, 11.546, 4.554], [9.691, 4.482, 5.05], [7.943, 5.007, 1.997], [2.28, 2.652, 4.074], [6.426, 4.052, 5.369], [4.507, 2.673, 11.483], [0.211, 3.375, 7.151], [3.507, 10.762, 6.454], [5.732, 9.696, 2.063], [8.315, 7.694, 7.301]], "Hf": [[0.442, 0.102, 5.587], [7.859, 7.982, 3.745], [5.154, 7.504, 6.28], [7.387, 1.479, 1.68]], "Nb": [[4.555, 4.201, 2.32], [6.046, 6.899, 11.525], [10.939, 7.587, 4.931], [2.962, 8.505, 0.527], [11.493, 1.097, 8.859], [3.251, 4.828, 6.647], [0.58, 7.693, 10.505], [3.315, 11.518, 9.927]], "O": [[9.169, 6.371, 8.137], [8.814, 7.754, 5.628], [3.49, 2.721, 2.835], [6.966, 4.597, 8.442], [5.483, 2.948, 10.063], [5.142, 5.914, 10.172], [10.691, 10.822, 4.436], [10.445, 3.251, 6.062], [11.315, 8.72, 6.412], [11.016, 11.206, 7.539], [3.951, 4.285, 8.288], [2.508, 8.107, 2.329], [5.195, 10.095, 3.656], [2.765, 9.946, 10.64], [7.878, 10.655, 9.948], [6.426, 1.027, 3.449], [3.42, 11.538, 8.052], [4.245, 7.161, 0.623], [10.021, 4.222, 3.352], [0.824, 8.602, 0.456], [4.243, 9.784, 1.116], [11.183, 3.689, 0.817], [11.208, 6.073, 10.649], [11.385, 3.021, 8.838], [10.035, 0.761, 9.941], [3.129, 3.377, 5.431], [8.044, 3.304, 1.923], [8.006, 10.016, 3.839], [10.632, 5.852, 5.551], [4.402, 9.296, 6.563], [0.68, 5.906, 1.985], [8.961, 9.201, 7.973], [1.158, 7.12, 4.446], [5.182, 11.303, 10.178], [8.074, 4.562, 5.649], [3.817, 4.188, 0.525], [3.262, 6.628, 6.406], [1.396, 1.208, 4.276], [1.852, 10.446, 6.017], [9.259, 5.7, 1.026], [6.668, 8.203, 1.917], [5.287, 5.185, 6.1], [3.399, 5.539, 3.063], [1.326, 0.536, 9.772], [6.642, 10.909, 1.056], [0.751, 1.663, 6.977], [7.664, 6.476, 10.573], [4.077, 0.374, 5.279], [11.542, 8.942, 9.21], [2.358, 7.358, 10.423], [9.04, 0.683, 2.481], [6.099, 8.689, 10.859], [6.296, 5.414, 1.284], [8.89, 0.963, 5.379], [5.527, 2.494, 1.312], [1.366, 4.649, 7.069], [5.891, 4.057, 3.689], [6.624, 7.535, 7.608], [3.33, 1.46, 11.117], [6.147, 7.693, 4.692], [9.236, 4.202, 10.127], [8.004, 6.014, 3.382], [8.032, 1.359, 8.138], [1.074, 3.859, 3.649], [6.37, 2.472, 6.129], [10.036, 7.97, 3.43], [6.55, 11.302, 6.085], [7.639, 1.496, 11.221]]}}, "run_times": ["melt and quench on the learned potential PET-MAD-S 1.6 (with VASP's single points, to correct its pressure), 6 runs (97 to 100 atoms): 9,484 to 16,472 s each on 4 vCPUs (AMD EPYC).", "r²SCAN+rVV10 relaxation in VASP, 6 runs (97 to 100 atoms): 429 to 3,405 s each on 16 vCPUs (AMD EPYC, Intel Xeon).", "r²SCAN response to a field in VASP, 4 runs (97 to 100 atoms): 1,697 to 5,860 s each on 16 vCPUs (AMD EPYC, Intel Xeon).", "r²SCAN response to a field in VASP (again, by damped steps, as the Born charges had missed their sum rule), 2 runs (97 to 100 atoms): 2,999 to 5,361 s each on 16 vCPUs (AMD EPYC, Intel Xeon).", "r²SCAN+rVV10 force constants in VASP, 4 runs (97 to 100 atoms): 1,325 to 2,080 s each on 16 vCPUs (AMD EPYC, Intel Xeon).", "r²SCAN+rVV10 elastic constants in VASP, 5 runs (97 to 100 atoms): 2,374 to 3,619 s each on 16 vCPUs (AMD EPYC, Intel Xeon).", "HSE06 levels in VASP, 4 runs (97 to 100 atoms): 285 to 504 s each on 16 vCPUs (AMD EPYC, Intel Xeon).", "r²SCAN optical spectrum in VASP, 4 runs (97 to 100 atoms): 633 to 1,777 s each on 16 vCPUs (AMD EPYC).", "r²SCAN+rVV10 elastic constants in VASP, with no result: 2,130 s on 16 vCPUs (AMD EPYC)."]}